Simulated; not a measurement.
{"property": "core-level binding energies and their shifts (XPS)", "surface": "bare monoclinic ZrO₂(-111)", "species": "SiCl4 (silicon tetrachloride), after a reaction on the surface. It is split into Cl3Si (bonded to the surface's O and Zr) and Cl (bonded to the surface's Zr). Within the adsorbate 1 Si–Cl bond opened.", "structure_from": "r²SCAN+rVV10 in our DFT code relaxed it, after a search with a learned potential. That search was for the whole adsorbate and met this product on the way, so other products may lie lower, and the barrier to it wasn't calculated. In that functional it lies at -2.92 eV from the clean slab and the free adsorbate.", "series": ["Core levels of the products of the adsorption of the chlorosilanes on bare monoclinic ZrO₂(-111), changing the number of Cl", "Core levels of the products of the adsorption of the methylchlorosilanes on bare monoclinic ZrO₂(-111), changing the number of Cl", "Core levels of the products of the adsorption of the compounds SiX4 on bare monoclinic ZrO₂(-111), changing the ligands", "Core levels of the products of the adsorption of the compounds MCl4 on bare monoclinic ZrO₂(-111), changing the central atom M", "Core levels of the products of the adsorption of SiCl4 on bare oxides, changing the oxide", "Core levels of the products of the adsorption of SiCl4 on monoclinic ZrO₂(-111), changing how the surface is ended"], "slab": "The slab was cut from the bulk crystal, with 3 trilayers, of which the lowest is held. Its back is bare and relaxed. Here its cell has 72 O, 36 Zr, Si and 4 Cl in all, on 1.33 nm², which makes 0.75 of the added species per nm².", "definition": "A binding energy is the energy that takes one electron out of that atom's core shell, with the other electrons relaxed and the nuclei held, as in the main line of an X-ray photoelectron spectrum (XPS). It counts from the clean face's vacuum level, with the substrate's own lines held where they are on the clean face, as spectra are aligned in practice. A measured spectrum counts from the sample's Fermi level, and so lies several eV lower, so it's the distances between the lines here, the substrate's included, that compare with one. A shift is this line less the other, so that a positive one is a higher binding energy. Its initial-state part is the change in the depth of the shell's Kohn–Sham level without a hole, and its final-state part is the rest, which is negative where the hole is better screened. Satellites, multiplets and vibrations are left out.", "method": "Plane-wave PAW DFT in VASP 6.6.1, in r²SCAN, HSE06 and PBEsol, all on that one structure, with a cutoff of 450 eV, real-space projectors, Gaussian smearing of 0.05 eV, the Γ point, and the Coulomb kernel cut off across the vacuum. The PAW files are O, Zr_sv, Si_GW and Cl_GW. Each energy is the difference of two self-consistent total energies, with and without the hole (ΔSCF). The hole is spherical and has no spin, and the rest of the core is frozen. The runs have no spin. The electron leaves the slab. Our own classical correction turns the thin slab, with a hole in every cell, into a thick solid with one hole. It treats the hole as a charge in a layered dielectric (after Komsa and Pasquarello, Phys. Rev. Lett. 110, 095505, 2013), whose permittivity is the slab's own answer to a field in r²SCAN. With a hole the bands' fillings are held, with few or no empty bands, so VASP's warnings of too few bands and of their order are expected. The energy is minimised until a step gains under 3 meV, or for at most 16 steps (twice, if those still gain over 30), in PBEsol from the ground state's orbitals, and then in each other functional from the last one's. That aims at the state which grows out of the ground state, though where the hole pulls an empty level down, electrons can drift into it. Charges are Bader's, from critic2, and count the hole's own. They're only a rough guide to a shift, since a hole makes its atom's basin swell, and the border between two atoms of one element moves easily. So a species' gain of Bader electrons overstates what the hole draws from the slab, most of all where its atom is bonded to the surface. A bond here is a distance within about 0.4 Å of the sum of two covalent radii.", "scale": "The calculation gives only differences, so each functional is made to match one measured line of each element, which no shift depends on: Si 2p3/2 at 107.1 eV in SiH4 gas (our estimate from the 107.3 eV that Ozaki et al., 2016 give for Si 2p, which we take for the doublet's centre); Cl 2p3/2 at 207.39 eV in HCl gas (as given by Beach, 1985); Zr 3d5/2 at 178.8 eV from the Fermi level in zirconium (as given by the X-Ray Data Booklet), with HSE06 made to match r²SCAN on ZrCl4 gas instead; O 1s at 539.9 eV in H2O gas (as given by Ozaki et al., 2016). ", "known_errors": "Our lab check was on OH, water and small molecules on oxides, half of them on TiO₂. r²SCAN missed 14 measured shifts between two lines of one element in one sample by 0.30 eV on average, or 11% of their mean size (HSE06 by 0.31 eV and PBEsol by 0.29 eV), and by 1.1 at most, and had the right sign in 14 of the 14 of 0.2 eV or more. It missed 4 distances between lines of unlike elements by 0.34 eV on average, or 0.16% (HSE06 by 0.26 eV and PBEsol by 0.53 eV), and by 0.5 at most. That met our own marks. It had no case like this one, with such a species on this sort of substrate, so these values' errors may be larger. A transition metal's own line in a compound is less sure: r²SCAN missed 6 measured shifts of Ti, Cr, Fe and Co between gases by 0.45 eV on average, or 18% (HSE06 by 0.30 eV). The scale of Zr is set in a metallic crystal, and carries over to other materials less well. On such scales r²SCAN's binding energies of gases were off from measurements by -0.1 to +0.1 eV for Sn, -1.2 to -0.3 eV for Ti, -1.1 to -0.3 eV for Cr, +0.3 to +0.4 eV for Fe and +0.2 to +0.9 eV for Co (at most 0.3%), and no other element was tested. A distance between such a line and another element's has that error too, and shifts between like compounds should be surer. On the molecules by which we chose the PAW files, r²SCAN's shifts differed on average from those of all-electron PySCF, whose whole core relaxes, by 0.18 eV for Si (7%; 6 molecules; 0.11 eV in the final-state part alone), 0.09 eV for Cl (3%; 7 molecules; 0.03 eV in the final-state part alone), 0.05 eV for Zr (2%; 4 molecules; 0.05 eV in the final-state part alone) and 0.03 eV for O (2%; 8 molecules; 0.05 eV in the final-state part alone). In tests on a few insulators and semiconductors, a line moved by 0.03 eV on average and 0.16 at most with the holes twice as far apart, at the same coverage (21 holes, in PBEsol); by 0.03 eV on average and 0.10 at most with a thicker slab (9 holes, in PBEsol); by 0.01 eV on average and 0.08 at most with a finer k-mesh (15 holes, in PBEsol); by 0.03 eV on average and 0.13 at most with a cutoff of 600 eV and exact projectors (9 holes, in r²SCAN). Between our thin slabs of one compound, the distance of the substrate's own lines from each other varies by up to about 0.4 eV (0.7 in SrTiO₃). No shift of a surface species from a free molecule was checked against measurements, and such a one also has the error of the face's vacuum level. The lines are for this coverage, and include the field of the species in the other cells. In three PBEsol tests outside metals, a quarter of the coverage moved a line by 0.14 to 0.37 eV, or 14 to 27% of the species' change to the vacuum level. A line also depends on its structure: bonds 0.02 Å shorter moved one molecule's Hf 4f by 0.22 eV.", "substrate": {"about": "Its own lines are of a hole on one atom near the clean slab's middle, which is only 4 Å under its outermost atoms, moved by their initial-state shifts to the mean of that element's atoms there.", "binding_energy_eV": {"Zr 3d5/2": {"r²SCAN": 186.73, "HSE06": 186.76, "PBEsol": 186.43}, "O 1s": {"r²SCAN": 535.15, "HSE06": 535.18, "PBEsol": 535.34}}, "standard_deviation_of_those_atoms'_levels_in_r²SCAN_eV": {"Zr": 0.09, "O": 0.29}, "electronic_permittivity_in_the_slab's_middle_in_r²SCAN": 4.9, "change_of_the_vacuum_level_from_the_clean_face's_in_r²SCAN_eV": 0.11}, "lines": [{"line": "Si 2p3/2", "atom": "Si1", "which_is": "Si in Cl3Si, bonded to 3 Cl, and to O of the surface", "atoms_like_it_with_itself": 1, "bond_lengths_ang": {"Cl": [2.01, 2.06, 2.08], "surface O": [1.59]}, "height_over_the_clean_face's_outermost_heavy_atom_ang": 1.6, "binding_energy_eV": {"r²SCAN": 108.79, "HSE06": 108.91, "PBEsol": 108.55}, "shifts": [{"from": "free SiCl4's Si bonded to 4 Cl", "eV": {"r²SCAN": -1.41, "HSE06": -1.37, "PBEsol": -1.43}, "initial-state_part_in_r²SCAN_eV": -0.32, "final-state_part_in_r²SCAN_eV": -1.09}], "in_r²SCAN": {"bader_charge_without_and_with_the_hole_e": [2.98, 2.63], "species'_gain_of_bader_electrons_with_the_hole": 0.32, "correction_for_the_hole's_images_already_included_eV": 2.61}}, {"line": "Cl 2p3/2", "atom": "Cl2", "which_is": "Cl, bonded to 2 Zr of the surface", "atoms_like_it_with_itself": 1, "bond_lengths_ang": {"surface Zr": [2.62, 2.92]}, "height_over_the_clean_face's_outermost_heavy_atom_ang": 0.9, "binding_energy_eV": {"r²SCAN": 203.27, "HSE06": 203.28, "PBEsol": 203.34}, "shifts": [{"from": "free SiCl4's Cl bonded to Si", "eV": {"r²SCAN": -3.45, "HSE06": -3.44, "PBEsol": -3.36}, "initial-state_part_in_r²SCAN_eV": -1.67, "final-state_part_in_r²SCAN_eV": -1.78}], "in_r²SCAN": {"bader_charge_without_and_with_the_hole_e": [-0.72, 0.0], "species'_gain_of_bader_electrons_with_the_hole": 0.23, "correction_for_the_hole's_images_already_included_eV": 2.41}}, {"line": "Cl 2p3/2", "atom": "Cl3", "which_is": "Cl in Cl3Si, bonded to Si, and to Zr of the surface", "atoms_like_it_with_itself": 2, "bond_lengths_ang": {"Si": [2.06], "surface Zr": [3.11]}, "height_over_the_clean_face's_outermost_heavy_atom_ang": 1.8, "binding_energy_eV": {"r²SCAN": 205.6, "HSE06": 205.63, "PBEsol": 205.54}, "shifts": [{"from": "free SiCl4's Cl bonded to Si", "eV": {"r²SCAN": -1.12, "HSE06": -1.09, "PBEsol": -1.15}, "initial-state_part_in_r²SCAN_eV": 0.2, "final-state_part_in_r²SCAN_eV": -1.32}], "in_r²SCAN": {"bader_charge_without_and_with_the_hole_e": [-0.73, 0.01], "species'_gain_of_bader_electrons_with_the_hole": 0.17, "correction_for_the_hole's_images_already_included_eV": 2.61}}, {"line": "Cl 2p3/2", "atom": "Cl4", "which_is": "Cl in Cl3Si, bonded to Si", "atoms_like_it_with_itself": 1, "bond_lengths_ang": {"Si": [2.01]}, "height_over_the_clean_face's_outermost_heavy_atom_ang": 3.1, "binding_energy_eV": {"r²SCAN": 205.66, "HSE06": 205.7, "PBEsol": 205.62}, "shifts": [{"from": "free SiCl4's Cl bonded to Si", "eV": {"r²SCAN": -1.06, "HSE06": -1.02, "PBEsol": -1.08}, "initial-state_part_in_r²SCAN_eV": -0.04, "final-state_part_in_r²SCAN_eV": -1.02}], "in_r²SCAN": {"bader_charge_without_and_with_the_hole_e": [-0.72, 0.04], "species'_gain_of_bader_electrons_with_the_hole": 0.17, "correction_for_the_hole's_images_already_included_eV": 2.77}}, {"line": "Zr 3d5/2", "atom": "Zr5", "which_is": "surface Zr bonded to 6 O, and to Cl of the species", "atoms_like_it_with_itself": 4, "bond_lengths_ang": {"O": [2.06, 2.14, 2.15, 2.18, 2.21, 2.22], "species Cl": [2.62]}, "height_over_the_clean_face's_outermost_heavy_atom_ang": -1.3, "binding_energy_eV": {"r²SCAN": 186.8, "HSE06": 186.83, "PBEsol": 186.48}, "shifts": [{"from": "the substrate's own line", "eV": {"r²SCAN": 0.07, "HSE06": 0.07, "PBEsol": 0.05}, "initial-state_part_in_r²SCAN_eV": 0.07, "final-state_part_in_r²SCAN_eV": 0.0}], "in_r²SCAN": {"bader_charge_without_and_with_the_hole_e": [2.63, 2.65], "range_of_the_like_atoms'_initial-state_shifts_from_this_one_eV": [-0.2, 0.17], "correction_for_the_hole's_images_already_included_eV": 2.21}}, {"line": "O 1s", "atom": "O6", "which_is": "surface O bonded to 2 Zr, and to Si of the species", "atoms_like_it_with_itself": 1, "bond_lengths_ang": {"Zr": [2.22, 2.3], "species Si": [1.59]}, "height_over_the_clean_face's_outermost_heavy_atom_ang": 0.2, "binding_energy_eV": {"r²SCAN": 536.71, "HSE06": 536.73, "PBEsol": 536.77}, "shifts": [{"from": "the substrate's own line", "eV": {"r²SCAN": 1.56, "HSE06": 1.55, "PBEsol": 1.43}, "initial-state_part_in_r²SCAN_eV": 0.74, "final-state_part_in_r²SCAN_eV": 0.82}], "in_r²SCAN": {"bader_charge_without_and_with_the_hole_e": [-1.52, -0.89], "correction_for_the_hole's_images_already_included_eV": 2.43}}], "agreement_of_the_functionals": {"shifts_whose_sign_they_agree_on": 5, "shifts_whose_sign_they_disagree_on": 0, "other_shifts_within_0.1_eV_of_zero_in_one_or_more": 1, "their_mean_span": "0.07 eV, or 5% of the shifts' mean size"}, "clean_face's_top_atoms'_binding_energies_in_r²SCAN_eV": ["O bonded to 2 Zr, 0.0 Å deep: 534.21", "Zr bonded to 6 O, 1.4 Å deep: 186.75", "O bonded to 3 Zr, 0.4 Å deep: 534.88", "Zr bonded to 7 O, 1.4 Å deep: 186.50", "O bonded to 4 Zr, 2.1 Å deep: 535.05", "O bonded to 3 Zr, 0.9 Å deep: 534.73", "O bonded to 3 Zr, 2.5 Å deep: 534.99"], "structure": {"about": "In Å, with z along the outward normal. The atoms with lines are numbered, and the rest of the species and the slab's nearest atoms follow.", "cell_ang": [[11.97, 0.0, 0.0], [-4.981, 11.115, 0.0], [0.0, 0.0, 22.0]], "atoms": ["Si1 0.00 0.00 0.00", "Cl2 2.24 -2.52 -0.71", "Cl3 -0.92 -1.83 0.17", "Cl4 1.39 0.17 1.45", "Zr5 1.54 -3.68 -2.95", "O6 0.48 0.40 -1.46", "Cl -1.47 1.43 0.37", "O -0.40 -4.19 -2.52", "O 1.89 -5.70 -3.56", "O 2.76 -2.11 -3.78", "O 3.59 -4.24 -2.43", "O 0.32 -1.84 -3.05", "O 1.12 -3.78 -5.13", "Zr 1.69 -0.32 -3.18", "Zr -1.17 1.54 -2.58", "O -0.08 0.77 -4.06", "O 0.28 3.08 -2.47", "Zr 4.58 -2.24 -2.43", "O -2.26 -0.34 -2.21", "O 3.48 -0.25 -2.14", "Zr -1.66 -2.45 -2.78", "O 2.77 -7.73 -2.12", "O 2.59 1.68 -3.59", "Zr 2.25 -5.63 -5.65", "Zr 2.43 -2.20 -5.92", "Zr 4.02 -6.19 -2.81", "O 3.56 -4.05 -5.83"]}, "run_times": ["the ground state of a slab in VASP, in PBEsol and then r²SCAN and then HSE06, with its answer to a field (113 atoms): 3,134 s on 16 vCPUs (Intel Xeon).", "a core hole of a slab in VASP, in PBEsol and then r²SCAN and then HSE06, 6 runs (113 atoms): 1,714 to 2,281 s each on 16 vCPUs (AMD EPYC, Intel Xeon)."]}